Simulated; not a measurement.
{"formula": "RbSrIrH6", "space_group": "F-43m", "property": "refractive index and optical absorption", "method": {"name": "r²SCAN by independent particles, moved to HSE06's gap, without excitons, local fields, phonons or spin–orbit coupling", "program": "dft", "known_error": "In our tests on 54 crystals with direct gaps over 1.2 eV, it missed the refractive index measured below the gap by 3% on average, while Abbe numbers were about a quarter too high, and absorption near the edge was often only half the measured."}, "notes": ["If p, d or f levels of Ir form a band edge, spin–orbit coupling mixes them, which can brighten a weak or forbidden transition, though not one that parity forbids.", "If this gap lies between the filled and the empty d levels of Ir, excitations within that shell can absorb light far below it.", "The onsets share the error of HSE06's gap. In our tests on nine compounds of Pd, Pt or Ir without moments, none an oxide, fluoride or chloride, HSE06 missed the measured gap by 0.3 eV on average, either way.", "The remaining notes are on the crystal's structure and ground state.", "The gap in r²SCAN is typically 20 to 30% too narrow, by our tests.", "With spin–orbit coupling a gap in r²SCAN is usually too narrow, so it needn't be nearer the real one than the gap without."], "caution": "Some of these results are doubtful; see the notes after them.", "structure": {"cell": {"a": 7.922}, "sites": [["Rb", "4a", 0, 0, 0], ["Sr", "4b", 0.5, 0.5, 0.5], ["Ir", "4c", 0.25, 0.25, 0.25], ["H", "24g", 0.0383, 0.25, 0.25]], "relaxed_in": "r²SCAN", "starting_structure": "a calculated one, made by putting other elements into a structure from the Materials Project or the Crystallography Open Database and relaxing it with the learned potential PET-OMat"}, "values": {"refractive_index_at_long_wavelengths": 1.86, "electronic_permittivity": 3.46, "refractive_index_at_589_nm": 1.9, "abbe_number": 31, "onset_of_direct_absorption_at_1_per_μm_eV": 4.59, "onset_above_band_gap_eV": 0.14, "onset_of_direct_absorption_at_10_per_μm_eV": 5.37, "direct_absorption_at_589_nm_per_μm": 0, "efficiency_of_an_ideal_solar_cell_0.5_μm_thick_by_direct_absorption_percent": 0.0}, "ground_state": {"method": "r²SCAN", "program": "dft", "energy_above_hull_meV_per_atom": 0, "magnetic_order": "none"}, "notes_on_the_results": {"notes": ["Every transition is moved up by 0.99 eV, which makes the least direct gap 4.48 eV, as in HSE06. The band gap in HSE06 is 4.45 eV, and without phonons nothing is absorbed between the two.", "The transition across r²SCAN's least direct gap, at X, is weak: its Kane energy 2|p|²/m is 0.14 eV, as a mean over polarisations. That is summed over the 2 transitions within about 0.03 eV of the lowest. The first transition at that point whose mean Kane energy is 1 eV or more lies 0.75 eV higher.", "Up to 11 eV, the mean ε₂, smoothed by 0.1 eV, has peaks of 5.2 at 6.4 eV, 6.7 at 7.2 eV and 4.8 at 10.2 eV.", "Spin–orbit coupling, which is left out, narrows the least direct gap by 0.31 eV, and may move the onsets by as much."]}, "run_times": {"this_property": ["HSE06 single point (9 atoms, 4×4×4 k-mesh): 7 s on 16 vCPUs (AMD EPYC).", "r²SCAN single point with independent-particle optics (9 atoms, 5×5×5 k-mesh, 59 bands, k·p interpolation between the k-points): 15 s on 4 vCPUs (AMD EPYC).", "r²SCAN single point with independent-particle optics (9 atoms, 5×5×5 k-mesh, 1 k-point for the optics, 25 empty bands): 5 s on 4 vCPUs (AMD EPYC).", "Together these used 3.2 vCPU-minutes."]}}